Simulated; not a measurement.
{"formula": "Hg2PBrCl", "space_group": "C2/m", "property": "point defect", "of": {"defect": "interstitial H"}, "method": {"name": "r²SCAN+rVV10 supercell at one k-point, searched from several starting structures in PBEsol, corrected for its size, and set against HSE06's band edges", "program": "VASP 6.6.1, with our DFT code for the band edges and the permittivity, and pydefect 0.10.1 for the correction", "known_error": "Hydrogen's levels were 0.07 eV from measured ones on average in eight semiconductors; formation energies were 0.5 eV off for Schottky and Frenkel pairs, nearly all in halides, and a like calculation of neutral oxygen vacancies was 0.8 eV off."}, "notes": ["Charges from +1 to −1 were calculated, in a supercell of 50 atoms whose images lie 11.2 Å apart. There, at one mean-value k-point, away from Γ, VASP relaxed 14 defect structures with PBEsol, and then, with r²SCAN+rVV10, the best at each charge that the defect held. A relaxation stops, often at its first step in the second functional, once it is predicted to gain under 4 meV more in the first or 8 meV in the second, and that gain is counted. One that runs out of steps may have up to 50 meV left. The size correction (after Kumagai and Oba) uses a static permittivity of 17 to 27 by axis.", "H₂ is taken as no richer than at 1000 K and 1 bar, and all else is at 0 K. Steam and hydrogen's other gaseous compounds are counted only as solids at 0 K, so in a crystal that hydrogen reduces easily the true formation energy is higher.", "Only its likeliest places were calculated, so a lower one may have been missed. Only the nearest neighbours are listed, so longer bonds may be left out.", "The remaining notes are on the crystal's structure and ground state.", "The gap in r²SCAN+rVV10 is typically 20 to 30% too narrow, by our tests."], "structure": {"cell": {"a": 8.857, "b": 8.064, "c": 7.735, "beta": 117.53}, "sites": [["Hg", "4e", 0.25, 0.25, 0], ["Hg", "4i", 0.2227, 0, 0.4266], ["P", "4i", 0.139, 0, 0.081], ["Br", "4h", 0, 0.2293, 0.5], ["Cl", "4i", 0.391, 0, 0.7826]], "relaxed_in": "r²SCAN+rVV10", "starting_structure": "a calculated one, made by putting other elements into a structure from the Materials Project or the Crystallography Open Database and relaxing it with the learned potential PET-OMat"}, "values": {"host_band_gap_eV": 2.13, "stable_charges": [1, -1], "transition_levels": [{"charges": "+1/-1", "above_valence_band_eV": 1.75, "below_conduction_band_eV": 0.39}], "formation_energy_with_fermi_level_at_valence_band_top_eV": {"+1": 0.01, "-1": 3.5}, "formation_energy_with_fermi_level_in_mid_gap_eV": 1.07, "growth_for_these_energies": {"favours_the_defect": "most", "chemical_potentials_from_elements_at_0_K_eV": {"H": -0.71}, "in_equilibrium_with": ["H₂ gas at 1000 K and 1 bar"]}}, "ground_state": {"method": "r²SCAN+rVV10", "program": "our DFT code", "energy_above_hull_meV_per_atom": 0, "magnetic_order": "none"}, "notes_on_the_results": {"notes": ["Aligned by the mean electrostatic potential, HSE06's valence-band top lies 0.33 eV below r²SCAN+rVV10's, and its conduction-band bottom 0.25 eV above r²SCAN+rVV10's, whose gap is 1.55 eV with the supercell's settings. These values leave out spin–orbit coupling, which narrows the ground state's gap by 0.04 eV. Unless it is said below, a deep level stays put while those edges move, so its depth changes by that edge's shift.", "The level (+1/−1) takes more than one electron at once (negative U), and there the charge 0 lies 0.38 eV higher by a hydrogen-like estimate.", "At a charge of +1, it has 1 Cl at 1.41 Å, and one Hg atom has moved 0.7 Å away from it. At a charge of −1, it has 1 P at 1.45 Å, and one P atom has moved 0.7 Å towards it."]}, "run_times": {"this_property": ["Our DFT code, r²SCAN single point, 2 runs (10 atoms): 13 s (45 k-points) and 25 s (175 k-points) on 4 vCPUs (Intel Xeon).", "Our DFT code, r²SCAN single point with band energies (10 atoms, 45 k-points, bands at 104 k-points): 10 s on 16 vCPUs (Intel Xeon).", "Our DFT code, r²SCAN single point with band energies, 3 runs (10 atoms): from 11 s (45 k-points, bands at 11 k-points) to 18 s (45 k-points, bands at 31 k-points) on 4 vCPUs (Intel Xeon), summing to 44 s.", "Our DFT code, HSE06 single point with band energies (10 atoms, 45 k-points, bands at 6 k-points): 82 s on 16 vCPUs (Intel Xeon).", "Our DFT code, r²SCAN DFPT Γ-point phonons, permittivity and Born charges with their ground state (10 atoms, 60 k-points, further k-points of its own for the field's response): 1.7 min on 16 vCPUs (Intel Xeon).", "Our DFT code, r²SCAN DFPT Γ-point phonons with their ground state (10 atoms, 245 k-points): 94 s on 16 vCPUs (Intel Xeon).", "pydefect, finite-size charge corrections, 17 runs: 1 to 3 s each on 4 vCPUs, summing to 40 s.", "Its runs, timed or not, include those on the perfect crystal, and any on an element, but not those behind its hull of competing phases."]}}